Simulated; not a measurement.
{"formula": "MnRuAs", "space_group": "Pnma", "property": "magnetic ground state among collinear orders", "method": {"name": "r²SCAN", "program": "dft", "known_error": "On metals of V to Ni other than oxides and halides in our tests, it told rightly whether a magnet has a net moment or is an antiferromagnet in 82 of 96, made strong magnets' net moments 14% too large on average, and gave moments to 13 of 22 that have no magnetic order. Its competing phases and elements may have used any of our builds. Put on one zero, their energies agreed within 0.13 meV per atom in nine of ten, but about one magnetic run in fifty ended in another state."}, "notes": ["The moments are spins alone, and a site's is that within a sphere whose radius is about 0.4 of its atom's shortest bond.", "Plain r²SCAN's moments in the antiferromagnetic metals that we tested were about right where the measured ones are large, but 1 to 2 μB too high where those are about 2 μB or less. Plain r²SCAN also gives moments, small or large, to many metals that have no magnetic order.", "r²SCAN's large moments on Mn made several metals' volumes over 5% too large in our tests."], "caution": "Some of these results are doubtful; see the notes after them.", "structure": {"cell": {"a": 6.368, "b": 3.899, "c": 7.251}, "sites": [["Mn", "4c", 0.0241, 0.25, 0.1736], ["Ru", "4c", 0.1556, 0.25, 0.5595], ["As", "4c", 0.277, 0.25, 0.8718]], "relaxed_in": "r²SCAN", "starting_structure": "a calculated one from the Open Quantum Materials Database"}, "values": {"magnetic_order": "antiferromagnetic", "kind_of_order_is_decided_in_this_method": true, "net_moment_μB_per_formula_unit": 0.0, "site_moments_μB": {"Mn": [3.96, -3.96, 3.92, -3.92], "Ru": [0.04, -0.04]}, "list_of_orders": [{"order": "the ground state's order (spins opposed in all of the Mn–Mn pairs at 3.27 Å, half at 3.33 Å and none at 3.90 Å)", "energy_meV_per_magnetic_atom": -14.8}, {"order": "parallel spins", "energy_meV_per_magnetic_atom": 0}, {"order": "spins opposed in none of the Mn–Mn pairs at 3.27 Å, all at 3.33 Å and none at 3.90 Å", "energy_meV_per_magnetic_atom": 47}, {"order": "spins opposed in half of the Mn–Mn pairs at 3.27 Å, all at 3.33 Å and all at 3.90 Å", "energy_meV_per_magnetic_atom": 52}]}, "measured": ["Measured on MnRuAs (P-62m): net moment 1.32 μB/atom (from the saturation magnetisation).", "Measured on MnRuAs (Fe2P type, P-62m): saturation moment per atom 1.3 μB.", "Measured on MnRuAs (P-62m): saturation moment per atom 1.32 μB (powder, saturation magnetization)."], "ground_state": {"method": "r²SCAN", "program": "dft", "energy_above_hull_meV_per_atom": 23}, "notes_on_the_results": {"notes": ["By their coarse meshes of k-points, the list's energies can be several meV off.", "The crystal lies 23 meV per atom above another structure of this formula, a measured one (COD 1008987) in space group P-62m.", "Spins are opposed in all of the Mn–Mn pairs at 3.20 Å and in half at 3.37 Å. The spins form (101) layers 1.7 to 3.1 Å apart, two up and two down.", "This is the lowest state found from 13 collinear starts. The list's distances and energies, per Mn, are from rougher runs with fewer k-points, on the structure relaxed from parallel spins. With the two compared states relaxed and with the full k-points, this state lies 18.8 meV per Mn below parallel spins. The list leaves out further states, from +62 up.", "The ground state's bands, in r²SCAN, touch or overlap only slightly, and that functional can close a real gap."]}}